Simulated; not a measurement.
{"formula": "Cd3ZnSe4", "space_group": "P-43m", "property": "point defect", "of": {"defect": "Se vacancy"}, "method": {"name": "HSE06 supercell at one k-point, with the atoms held where r²SCAN+rVV10 left them after a search in PBEsol, and corrected for its size", "program": "VASP 6.6.1, with our DFT code for the band gap and the permittivities, and pydefect 0.10.1 for the correction", "known_error": "Seven anion vacancies' levels were 0.5 eV from measured ones on average."}, "notes": ["Charges from +2 to −2 were calculated, in a supercell of 48 atoms whose images lie 10.4 Å apart. There, at one mean-value k-point, away from Γ, VASP relaxed 14 defect structures with PBEsol, and then, with r²SCAN+rVV10, the best at each charge that the defect held. A relaxation stops, often at its first step in the second functional, once it is predicted to gain under 4 meV more in the first or 8 meV in the second, and that gain is counted. One that runs out of steps may have up to 50 meV left. The size correction (after Kumagai and Oba) uses a static permittivity of 9.8.", "The remaining notes are on the crystal's structure and ground state.", "The gap in r²SCAN+rVV10 is typically 20 to 30% too narrow, by our tests."], "structure": {"cell": {"a": 5.984}, "sites": [["Cd", "3c", 0, 0.5, 0.5], ["Zn", "1a", 0, 0, 0], ["Se", "4e", 0.2376, 0.2376, 0.2376]], "relaxed_in": "r²SCAN+rVV10", "starting_structure": "a calculated one from the Materials Project"}, "values": {"host_band_gap_eV": 1.7, "stable_charges": [2, 0], "transition_levels": [{"charges": "+2/0", "above_valence_band_eV": 1.07, "below_conduction_band_eV": 0.63}]}, "ground_state": {"method": "r²SCAN+rVV10", "program": "our DFT code", "energy_above_hull_meV_per_atom": 9, "magnetic_order": "none"}, "notes_on_the_results": {"notes": ["VASP then ran HSE06 on three of the defect's structures and on the perfect cell, with the atoms held. Those are the states that were stable in r²SCAN or might become so, and the hybrid hasn't tested any other charge. The valence-band top is the perfect cell's highest level, moved by r²SCAN's step from its k-point to the true top, and the gap of 1.7 eV is HSE06's by our DFT code.", "As the Fermi level rises through the gap, the defect's charge goes from +2 to 0. (+2/0) lies 1.07 eV above the valence-band top and 0.63 eV below the conduction-band bottom. It takes more than one electron at once (negative U), and there the charge +1 lies 0.56 eV higher. No negative state was found to be stable in the gap.", "Counting from the valence-band top, the study from r²SCAN+rVV10's energies, in the same gap, has (+2/0) at 0.83 eV.", "At a charge of +2, its nearest Zn (at first 2.46 Å away) moves about 0.65 Å outwards, and its 3 nearest Cd (at first 2.64 Å away) move about 0.6 Å outwards. At a charge of 0, its nearest Zn (at first 2.46 Å away) moves about 0.65 Å outwards, and its 3 nearest Cd (at first 2.64 Å away) move about 0.6 Å inwards."]}, "run_times": {"this_property": ["Our DFT code, r²SCAN single point, 2 runs (8 atoms): 8 s (54 k-points) and 8 s (256 k-points) on 4 vCPUs (AMD EPYC).", "Our DFT code, r²SCAN single point with band energies, 3 runs (8 atoms): from 5 s (5×5×5 k-mesh, bands at 4 k-points) to 9 s (54 k-points, bands at 19 k-points) on 4 vCPUs (AMD EPYC), summing to 21 s.", "Our DFT code, HSE06 single point (8 atoms, 5×5×5 k-mesh): 32 s on 16 vCPUs (AMD EPYC).", "Our DFT code, r²SCAN DFPT Γ-point phonons, permittivity and Born charges with their ground state (8 atoms, 108 k-points, 500-point k-mesh for the density and further k-points of its own for the field's response): 44 s on 16 vCPUs (AMD EPYC).", "pydefect, finite-size charge corrections, 17 runs: 2 to 3 s each on 4 vCPUs (AMD EPYC), summing to 44 s.", "Its runs, timed or not, include those on the perfect crystal, and the semilocal search for the defect's structures."]}}